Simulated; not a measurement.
{"formula": "K2Hg(SO4)2", "space_group": "R-3m", "property": "elastic stiffness", "method": {"name": "r²SCAN, from the stresses under small strains with the atoms relaxed, at 0 K", "program": "dft", "known_error": "In our tests of r²SCAN on semiconductors and insulators without moments, the bulk modulus was typically 6% from the measured one (167 crystals), and the shear modulus 4%, mostly too high (57)."}, "notes": ["The values leave out spin–orbit coupling.", "The remaining notes are on the crystal's structure and ground state.", "The gap in r²SCAN is typically 20 to 30% too narrow, by our tests."], "caution": "Some of these results are doubtful; see the notes after them.", "structure": {"cell": {"a": 5.417, "c": 20.261}, "sites": [["K", "6c", 0, 0, 0.1981], ["Hg", "3a", 0, 0, 0], ["S", "6c", 0, 0, 0.3947], ["O", "6c", 0, 0, 0.3231], ["O", "18h", 0.1496, 0.8504, 0.5794]], "relaxed_in": "r²SCAN", "starting_structure": "a calculated one, made by putting other elements into a structure from the Materials Project or the Crystallography Open Database and relaxing it with the learned potential PET-OMat"}, "values": {"bulk_modulus_GPa": null, "shear_modulus_GPa": null, "young_modulus_GPa": null, "poisson_ratio": null, "elastically_stable": null, "elastic_constants_GPa": null, "density_g_per_cm3": 4.56}, "ground_state": {"method": "r²SCAN", "program": "dft", "energy_above_hull_meV_per_atom": 0, "magnetic_order": "none"}, "notes_on_the_results": {"notes": ["A strain of about 1% moves atoms by up to 0.17 Å, too far for the stresses to be taken as linear in it, so there are no reliable elastic constants. The crystal is very soft along that motion, or unstable. Atoms of the site O2, counting that element's sites in the structure's order, move furthest, one of them roughly along [1−11], under the strain ε₃ = +1%, ε₄ = +0.8%, ε₅ = −1.3% (x along a and y in the plane of a and b).", "A linear fit to the stresses all the same gives, in GPa, C₁₁ = 33.2, C₁₂ = 98.0, C₁₃ = 24.0, C₃₃ = 87.5, C₄₄ = −25.8, C₁₄ = 49.6 (atoms relaxed under strains of about 1%, x along a and y in the plane of a and b). By those the crystal would be mechanically unstable, but such a fit can't show that it is. These numbers may be far off, and don't count as results."]}, "run_times": {"this_property": ["r²SCAN relaxation in a fixed cell for the elastic constants, 4 runs (13 atoms, 128 k-points): from 8 s (7 steps) to 25 s (8 steps) on 16 vCPUs, summing to 72 s."]}}